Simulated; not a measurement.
{"material": "amorphous SiO₂/largely crystalline HfO₂ with an oxide layer of 75% Ac and 25% Pb", "family": "dipole layers between amorphous silica and largely crystalline hafnia", "design": {"dopant": "Pb", "codopant": "Ac", "share": 75}, "added_cations_1e14_per_cm2": {"Ac": 5.44, "Pb": 1.81}, "method": "Learned potentials made this structure. NEP89 quenched the two films, and PET-MAD relaxed them, and then, with every mass set to 25 u, melted the middle of the stack at 5000 K, held it at 3200 K for 4.5 ps, cooled it to 1400 K in 9 ps and then to 100 K, and relaxed it. r²SCAN at 500 eV (PAW, Γ point, dipole correction) then relaxed it for up to 12 steps, towards 0.12 eV/Å. Atoms tagged 0 stayed where the potentials put them, and those tagged 2 moved as one body. The undoped stacks' and crystalline oxides' values were calculated beforehand in the DFT code, with the same PAW files. A threshold shift is the vacuum step of a blank, which is the same stack with a layer of HfO₂, less this stack's.", "check_against_measurements": "This method missed its check: for six elements, differences between mean shifts were 0.32 V off, where 0.25 was allowed and predicting no change gives 0.44. That supports a large change's direction, and not its size. The other quantities are unchecked. No measured shift was compared for Ac. No measured shift was compared for Pb.", "limits": "There is no silicon channel, gate metal or fixed charge, and the layer was put at the interface by hand. The potentials have no explicit long-range electrostatics. PET-MAD's energies favour large dipoles more than r²SCAN's do, so it probably exaggerates differences between layers. The slab's free faces can set its gap. The melt's height is fixed by an assumed volume for each oxide, which the added thickness mostly repeats.", "note": "This is one small glass. Its step scatters from glass to glass by 0.6 to 1.2 V, depending on the layer, so only the mean of many is a prediction. A state's shares are as the DFT code divides it among the atoms, and another division would give other shares.", "zero_of_the_shifts": "The blank only adds HfO₂ to HfO₂, which should shift nothing, yet its vacuum step lies 0.26 ± 0.05 V from that of the stack with no layer, for an unknown cause. So the zero of these shifts is unsure by about that much, and those from the blank were mostly more negative than the measured ones.", "threshold_shift_of_all_cells_V": {"mean": -0.815, "standard_error": 0.072, "cells": 127, "mean_from_the_stack_with_no_layer": -0.549}, "r2SCAN": {"vacuum_step_hafnia_less_silica_eV": -0.21, "slab_gap_eV": 3.708, "highest_filled_state_shares": {"Si": 0.0, "O": 0.93, "Hf": 0.03, "Ac": 0.01, "Pb": 0.02}, "lowest_empty_state_shares": {"Si": 0.04, "O": 0.41, "Hf": 0.01, "Ac": 0.01, "Pb": 0.54}, "threshold_shift_V": -1.396, "largest_force_left_eV_per_angstrom": 0.107, "dopants": {"Ac": {"effective_coordination_number": 6.3, "oxygen_bond_angstrom": 2.545, "share_of_its_oxygens_on_Si": 0.44, "share_of_its_oxygens_on_Hf": 0.72}, "Pb": {"effective_coordination_number": 2.76, "oxygen_bond_angstrom": 2.294, "share_of_its_oxygens_on_Si": 0.8, "share_of_its_oxygens_on_Hf": 0.2}}, "Si_O_Si_bridges": 41, "oxygens_on_one_Si": 14, "O_O_bonds": 0}, "structure_from_the_learned_potentials": {"cell_angstrom": [10.5, 10.5, 30.0], "elements": "Si Si O O Si O O Si O Si Si Si O O O O Si Si O O O O Si O O O O O Si O Si O O O O O Si O Si O Si O O O O O O O O O Si O Si Si Si Si O Si O O O O O Si Si O O O O O O Si O Hf O Hf O O O O O O O O O Hf O Hf Hf O O O O O O Hf Hf O Hf Hf O O O O O O Hf Hf O Hf Hf Hf O O Hf O Hf O O Hf O Hf O O Hf Hf O Hf O O O O O O Hf O O O O Hf O Hf O O Ac O Ac O O O O Ac O Ac O Ac O O Pb O Ac O Pb", "tags": "0110000100011010001011010101101001010110101110000001011100011110110101012221211111212112122112121111211222211121222122222222121122211122112211111111111111111111111", "positions_angstrom": [[4.136, 7.156, 6.465], [7.465, 9.137, 12.754], [8.304, 2.365, 13.954], [8.192, 3.64, 8.784], [0.783, 10.255, 6.117], [3.46, 0.611, 9.15], [5.888, 6.121, 8.684], [4.85, 2.897, 12.117], [10.328, 5.417, 8.062], [1.398, 2.364, 6.611], [1.23, 7.497, 6.036], [4.119, 7.336, 16.108], [3.379, 2.791, 16.331], [1.045, 3.868, 6.187], [2.436, 3.837, 10.405], [9.166, 0.664, 8.982], [3.33, 0.616, 7.542], [4.938, 7.411, 9.081], [3.183, 6.799, 17.321], [4.761, 0.127, 7.003], [5.976, 2.16, 12.956], [8.196, 3.979, 16.246], [5.347, 4.935, 7.662], [7.702, 0.218, 12.332], [4.253, 4.158, 8.571], [4.245, 7.187, 10.521], [7.31, 9.97, 7.218], [1.486, 6.618, 9.979], [8.963, 6.832, 11.183], [4.71, 5.647, 6.346], [8.642, 3.691, 10.321], [0.608, 2.029, 7.992], [0.932, 1.259, 5.482], [0.971, 0.679, 10.203], [3.703, 7.352, 8.024], [4.865, 4.482, 11.505], [5.804, 9.42, 7.287], [7.825, 2.731, 11.331], [2.483, 1.604, 13.173], [8.168, 1.87, 6.837], [10.452, 1.588, 9.384], [9.794, 10.191, 6.714], [3.853, 6.059, 15.052], [5.994, 8.78, 13.234], [2.409, 9.035, 10.5], [0.265, 6.257, 5.593], [1.03, 7.616, 7.666], [5.348, 8.243, 6.219], [2.071, 10.156, 7.136], [5.714, 8.797, 8.79], [7.937, 3.423, 7.21], [10.119, 2.947, 10.29], [8.584, 0.428, 7.461], [2.484, 0.15, 10.395], [3.981, 3.769, 10.105], [2.607, 7.464, 10.84], [6.418, 3.913, 7.033], [10.377, 4.962, 6.5], [2.784, 7.264, 5.609], [4.662, 2.344, 10.592], [6.644, 1.772, 16.062], [8.584, 5.226, 10.89], [1.603, 0.457, 17.368], [0.256, 6.779, 8.831], [7.532, 1.815, 12.645], [7.783, 7.922, 11.596], [2.973, 2.084, 6.913], [9.546, 7.355, 9.739], [0.846, 8.879, 5.266], [2.645, 7.055, 12.397], [8.918, 4.305, 6.255], [8.008, 2.494, 15.605], [3.534, 0.216, 24.67], [10.153, 7.214, 23.206], [6.02, 1.965, 22.906], [8.562, 5.412, 20.3], [6.017, 5.464, 22.913], [7.308, 5.683, 18.665], [10.399, 2.094, 19.099], [7.634, 3.622, 20.412], [8.731, 7.313, 16.458], [3.57, 8.712, 15.454], [0.768, 8.963, 22.914], [9.226, 1.528, 16.184], [0.766, 5.465, 22.919], [9.236, 7.091, 14.442], [10.043, 3.873, 21.032], [2.24, 1.965, 24.298], [5.924, 10.201, 19.417], [8.782, 3.713, 24.675], [8.743, 1.97, 22.71], [7.058, 8.713, 20.094], [9.913, 0.213, 21.029], [3.496, 1.972, 22.714], [7.537, 1.034, 19.62], [10.153, 3.714, 23.203], [3.702, 1.951, 20.614], [1.818, 5.812, 19.777], [0.844, 4.041, 19.326], [8.926, 2.075, 20.597], [6.018, 8.964, 22.911], [9.907, 6.774, 12.486], [2.337, 3.385, 20.452], [3.494, 8.962, 22.717], [3.531, 3.714, 24.672], [8.74, 5.463, 22.718], [2.239, 5.463, 24.303], [3.232, 8.986, 20.545], [9.642, 9.397, 18.632], [8.894, 8.967, 20.535], [2.239, 8.963, 24.301], [0.804, 0.149, 19.137], [8.782, 0.217, 24.665], [8.78, 7.214, 24.676], [7.488, 8.963, 24.299], [1.486, 4.349, 17.376], [10.156, 0.215, 23.198], [6.341, 3.713, 24.724], [3.491, 5.463, 22.716], [7.49, 1.965, 24.295], [3.53, 7.213, 24.671], [4.906, 0.215, 23.2], [6.343, 0.216, 24.724], [1.091, 3.713, 24.73], [3.582, 5.305, 20.514], [7.488, 5.463, 24.301], [5.604, 4.642, 16.516], [3.608, 4.681, 16.846], [1.093, 0.215, 24.724], [1.09, 7.216, 24.734], [6.34, 7.215, 24.727], [1.484, 8.719, 19.615], [4.753, 0.109, 21.126], [2.269, 0.494, 20.457], [4.902, 3.714, 23.199], [8.742, 8.96, 22.716], [9.861, 5.336, 18.838], [4.234, 7.196, 20.963], [0.768, 1.966, 22.911], [4.903, 7.212, 23.2], [4.224, 4.608, 18.73], [7.164, 5.906, 16.602], [9.568, 7.171, 20.944], [4.808, 3.664, 21.107], [0.989, 2.329, 15.955], [0.582, 7.306, 15.229], [6.346, 3.254, 18.419], [4.166, 9.318, 18.881], [2.874, 0.667, 11.884], [4.725, 1.538, 18.906], [8.557, 8.922, 13.993], [8.261, 9.82, 16.578], [1.07, 2.386, 13.239], [5.306, 6.513, 13.179], [5.731, 7.384, 16.341], [4.179, 0.482, 16.519], [3.562, 2.859, 13.088], [6.252, 10.05, 17.474], [1.83, 8.69, 13.951], [7.494, 6.074, 14.411], [0.78, 7.123, 17.859], [2.594, 0.773, 14.536], [1.157, 4.393, 12.054]]}, "structure_after_r2SCAN": {"cell_angstrom": [10.5, 10.5, 30.0], "elements": "Si Si O O Si O O Si O Si Si Si O O O O Si Si O O O O Si O O O O O Si O Si O O O O O Si O Si O Si O O O O O O O O O Si O Si Si Si Si O Si O O O O O Si Si O O O O O O Si O Hf O Hf O O O O O O O O O Hf O Hf Hf O O O O O O Hf Hf O Hf Hf O O O O O O Hf Hf O Hf Hf Hf O O Hf O Hf O O Hf O Hf O O Hf Hf O Hf O O O O O O Hf O O O O Hf O Hf O O Ac O Ac O O O O Ac O Ac O Ac O O Pb O Ac O Pb", "tags": "0110000100011010001011010101101001010110101110000001011100011110110101012221211111212112122112121111211222211121222122222222121122211122112211111111111111111111111", "positions_angstrom": [[4.136, 7.156, 6.465], [7.383, 9.014, 12.658], [8.24, 2.185, 13.806], [8.192, 3.64, 8.784], [0.783, 10.255, 6.117], [3.46, 0.611, 9.15], [5.888, 6.121, 8.684], [4.789, 2.757, 12.057], [10.328, 5.417, 8.062], [1.398, 2.364, 6.611], [1.23, 7.497, 6.036], [3.726, 6.81, 15.851], [3.217, 2.279, 16.199], [1.045, 3.868, 6.187], [2.387, 3.858, 10.391], [9.166, 0.664, 8.982], [3.33, 0.616, 7.542], [4.938, 7.411, 9.081], [2.914, 6.319, 17.144], [4.761, 0.127, 7.003], [5.922, 1.951, 12.804], [7.946, 3.65, 16.084], [5.347, 4.935, 7.662], [7.706, 0.062, 12.174], [4.253, 4.158, 8.571], [4.214, 7.152, 10.495], [7.31, 9.97, 7.218], [1.468, 6.557, 9.94], [8.908, 6.761, 11.115], [4.71, 5.647, 6.346], [8.631, 3.634, 10.318], [0.608, 2.029, 7.992], [0.932, 1.259, 5.482], [0.966, 0.638, 10.169], [3.703, 7.352, 8.024], [4.789, 4.38, 11.524], [5.804, 9.42, 7.287], [7.776, 2.614, 11.221], [2.439, 1.396, 13.064], [8.168, 1.87, 6.837], [10.454, 1.583, 9.391], [9.794, 10.191, 6.714], [3.429, 5.522, 14.826], [5.884, 8.753, 13.089], [2.355, 8.959, 10.324], [0.265, 6.257, 5.593], [1.03, 7.616, 7.666], [5.348, 8.243, 6.219], [2.071, 10.156, 7.136], [5.714, 8.797, 8.79], [7.937, 3.423, 7.21], [10.114, 2.918, 10.294], [8.584, 0.428, 7.461], [2.466, 0.068, 10.327], [3.931, 3.752, 10.099], [2.574, 7.426, 10.776], [6.418, 3.913, 7.033], [10.377, 4.962, 6.5], [2.784, 7.264, 5.609], [4.606, 2.305, 10.5], [6.51, 1.359, 15.839], [8.526, 5.165, 10.845], [1.389, -0.148, 17.116], [0.256, 6.779, 8.831], [7.483, 1.645, 12.497], [7.696, 7.806, 11.503], [2.973, 2.084, 6.913], [9.513, 7.332, 9.692], [0.846, 8.879, 5.266], [2.555, 7.042, 12.328], [8.918, 4.305, 6.255], [7.843, 2.168, 15.431], [3.295, -0.412, 24.399], [9.915, 6.586, 22.935], [5.781, 1.337, 22.635], [8.294, 4.824, 20.037], [5.779, 4.836, 22.642], [7.04, 5.221, 18.45], [10.22, 1.482, 18.843], [7.432, 3.015, 20.115], [8.447, 6.95, 16.291], [3.24, 8.19, 15.148], [0.53, 8.334, 22.643], [9.05, 1.22, 16.007], [0.527, 4.837, 22.648], [9.004, 6.8, 14.334], [9.826, 3.237, 20.786], [2.002, 1.337, 24.027], [5.726, 9.637, 19.131], [8.543, 3.085, 24.404], [8.504, 1.342, 22.439], [6.863, 8.176, 19.863], [9.692, -0.39, 20.777], [3.257, 1.343, 22.443], [7.382, 0.453, 19.197], [9.914, 3.086, 22.932], [3.499, 1.336, 20.357], [1.543, 5.204, 19.615], [0.607, 3.455, 19.106], [8.717, 1.464, 20.294], [5.78, 8.335, 22.64], [9.867, 6.689, 12.393], [2.142, 2.752, 20.136], [3.255, 8.334, 22.446], [3.293, 3.086, 24.401], [8.501, 4.835, 22.447], [2.001, 4.835, 24.032], [3.051, 8.368, 20.267], [9.494, 8.796, 18.418], [8.701, 8.352, 20.278], [2.001, 8.335, 24.03], [0.631, -0.456, 18.899], [8.544, -0.411, 24.394], [8.542, 6.586, 24.405], [7.25, 8.334, 24.028], [1.256, 3.857, 17.163], [9.918, -0.414, 22.926], [6.102, 3.085, 24.453], [3.252, 4.835, 22.445], [7.252, 1.337, 24.024], [3.292, 6.585, 24.4], [4.668, -0.413, 22.929], [6.104, -0.412, 24.453], [0.852, 3.084, 24.459], [3.336, 4.701, 20.257], [7.25, 4.835, 24.03], [5.355, 4.228, 16.265], [3.358, 4.189, 16.593], [0.855, -0.413, 24.453], [0.852, 6.588, 24.463], [6.102, 6.587, 24.456], [1.304, 8.115, 19.373], [4.573, -0.504, 20.863], [2.084, -0.125, 20.213], [4.664, 3.086, 22.928], [8.504, 8.332, 22.445], [9.578, 4.686, 18.586], [4.034, 6.572, 20.714], [0.53, 1.338, 22.64], [4.665, 6.584, 22.929], [3.992, 4.118, 18.478], [6.9, 5.482, 16.39], [9.355, 6.549, 20.668], [4.59, 3.052, 20.837], [0.818, 1.862, 15.776], [0.362, 6.776, 15.066], [6.061, 2.745, 18.151], [3.99, 8.706, 18.623], [2.934, 0.516, 11.786], [4.51, 0.94, 18.66], [8.423, 8.701, 13.915], [8.104, 9.533, 16.482], [1.032, 2.188, 13.086], [5.157, 6.461, 13.192], [5.369, 6.873, 15.864], [3.958, -0.079, 16.293], [3.507, 2.67, 13.035], [6.001, 9.468, 17.188], [1.428, 8.392, 13.834], [7.339, 5.726, 14.186], [0.454, 6.53, 17.658], [2.454, 0.424, 14.322], [1.271, 4.336, 12.217]]}, "run_times": ["melt and quench of 2 cells with the learned potential PET-MAD, 64 runs (163 atoms): 2,033 to 6,212 s each on 4 vCPUs (AMD EPYC, Intel Xeon).", "r²SCAN relaxation, 128 runs (163 atoms): 341 to 1,994 s each on 16 vCPUs (AMD EPYC, Intel Xeon).", "HSE06 single point, 4 runs (163 atoms): 802 to 1,280 s each on 16 vCPUs (AMD EPYC, Intel Xeon)."]}